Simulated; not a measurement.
{"fragment": "cyclo[C(CHC)CHCHCHCH]", "formula": "C7H5", "face": "Ru(0001)", "about": "Part of a network of reactions for the thermal atomic layer deposition of Ru on itself. The slab was cut from the crystal at rev-vdW-DF2's lattice (a = 2.711, c = 4.276 Å), and is 6.4 Å thick, with its lowest 50% of atoms held. In rev-vdW-DF2's tests of this slab with Cl, CO and an adatom, a finer k-mesh than the energies' moved an energy of adsorption by up to 0.01 eV (0.5%), a wider cell (where the site was the same) by 0.01 eV (0.6%), and more held layers by 0.07 eV (3.3%), where the percentages are of those energies' mean size.", "method": "Plane-wave PAW DFT. rev-vdW-DF2 made the structures and vibrations, from starts that learned potentials proposed, and r²SCAN+rVV10, optB88-vdW and RPBE are single points on those structures. optB88-vdW is close kin to rev-vdW-DF2, so their agreement shows little, and RPBE has no dispersion, so it binds large fragments too weakly. A star marks what is adsorbed. Each fragment is alone in its cell on a clean face, where a film that grows is crowded and rough. Energies are electronic, with no zero-point energy unless they say so. The slab is Ru64, with its lowest 32 atoms held, in a cell of 1.02 nm² by 22.5 Å, with a dipole correction. Its k-mesh is 2×2 shifted for structures and 3×3 shifted for energies, which are extrapolated from a Gaussian smearing of 0.2 eV. Each energy had a search for lower electronic states. rev-vdW-DF2's also tested for a magnet, and the other methods have spin only where it found one. Free molecules and solids were relaxed in rev-vdW-DF2 too, in cells and meshes of their own, and each method has one cutoff for them and the slab. Atoms count as bonded within 1.22 times the sum of their covalent radii plus 0.1 Å, and hollows of different stacking aren't told apart. Wavenumbers are with the slab held still, so by the reduced mass the stretch of a bond to one of its atoms is too low, by up to about half where that atom is much the lighter.", "search": "The learned potential PET-MAD relaxed 64 starts, which were made by docking it at random sites. It then tried 32 changes to the lowest. Another learned potential relaxed 96 more starts. DFT relaxed 3 of the proposed structures.", "known_errors": ["Against 9 binding energies of H, O and small molecules on Ru, Rh and Ir, derived from measurements, the mean absolute error was 0.33 eV (29% of the mean size) in rev-vdW-DF2, 0.49 (43%) in r²SCAN+rVV10, 0.33 (29%) in optB88-vdW and 0.29 (25%) in RPBE. In rev-vdW-DF2, all of them were too strong. RPBE's error is mostly that of NH₃ and two alkanes, which it binds too weakly or not at all. In rev-vdW-DF2, 7 differences between them of over 0.2 eV (0.61 on average) were 25% off, and 100% had the right sign. So rev-vdW-DF2 missed our pass mark (0.2 eV and 25%, with differences under 50% off and 85% right in sign). Trends between faces are barely tested. No measured case had a halogen, a precursor or a large ligand, or was on Mo or a compound.", "A random 75 early fragments were searched again, about three times as hard and from another seed. In rev-vdW-DF2 that found a state over 0.1 eV lower (3% of a mean formation energy) in 6 of them, by at most 0.8 eV. The larger ones among them had had about 50 to 65 starts on PET-MAD, where later ones have 112."], "first_starts_that_became_something_else_on_PET-MAD": {"cyclo[C(CHC)CCHCHCH]* + H*": 3, "[C]1[CH][C]12[CH][CH][CH][CH]2*": 2, "cyclo[C(CCH)CHCHCHCH]*": 1}, "formation_energy_eV": {"reaction": "7 CH4(g) → cyclo[C(CHC)CHCHCHCH]* + 11.5 H2(g)", "rev-vdW-DF2": 5.55, "r²SCAN+rVV10": 6.29, "optB88-vdW": 5.77, "RPBE": 8.23, "range": "2.68 eV, 41% of their mean size (0.74 eV without RPBE)", "signs": "agree"}, "in_rev-vdW-DF2": {"bonded": "C to 3 Ru; C to 1 Ru (×5)", "bonds_to_the_slab_Å": {"C1–Ru(s)": [2.01, 2.04, 2.08], "C2–Ru(s)": [2.16], "C5–Ru(s)": [2.14], "C7–Ru(s)": [2.34], "C9–Ru(s)": [2.53], "C11–Ru(s)": [2.19]}, "own_bonds_Å": {"C1–C2": 1.45, "C2–C4": 1.46, "C4–C5": 1.46, "C5–C7": 1.48, "C7–C9": 1.44, "C4–C11": 1.47, "C9–C11": 1.45}, "bader_charge_e": -0.84, "bader_charges_e": {"C1": -0.5, "C2": -0.1, "C4": -0.06, "C5": -0.13, "C7": -0.13, "C9": -0.11, "C11": -0.13}, "work_function_eV": {"clean": 5.3, "with_it": 4.45}, "d_band_centre_of_the_bonded_atoms_when_clean_eV": -1.46, "largest_move_of_a_slab_atom_Å": 0.13, "wavenumbers_cm-1": "68 121 195 231 333 352 409 480 502 543 574 605 677 721 733 761 770 795 856 877 948 977 1021 1109 1121 1176 1247 1268 1306 1316 1359 3024 3077 3078 3088 3104", "poses_and_their_eV_above_it_on_the_structures_mesh": [["C to 3 Ru; C to 1 Ru (×5)", 0.0], ["C to 3 Ru; C to 1 Ru (×5)", 0.03], ["C to 3 Ru; C to 1 Ru (×5)", 0.26]], "structure_Å": "C1 0.00 0.00 1.30; C2 -0.07 1.20 2.11; H3 0.78 1.51 2.71; C4 -1.25 2.06 2.12; C5 -2.66 1.70 2.11; H6 -3.01 0.76 2.56; C7 -3.46 2.94 2.16; H8 -4.45 2.97 2.62; C9 -2.53 4.05 2.23; H10 -2.80 5.04 2.59; C11 -1.18 3.53 2.20; H12 -0.33 4.06 2.63; Ru(s) -1.35 -0.83 0.07; Ru(s) 1.46 -0.80 0.12; Ru(s) 0.09 1.61 -0.01; Ru(s) -2.67 1.55 -0.03; Ru(s) -3.97 3.89 0.08; Ru(s) -1.26 3.94 0.05"}, "run_times": ["a search for a fragment's poses with the learned potential PET-MAD (76 atoms): 251 s on 16 vCPUs (AMD EPYC).", "relaxations with a learned potential, and not DFT (76 atoms): 15 s on one shared H100.", "rev-vdW-DF2 relaxation of a slab, 4 runs (64 to 76 atoms): 29 to 117 s each on 16 vCPUs (AMD EPYC).", "rev-vdW-DF2 single point on a slab, with a search for lower electronic states, 3 runs (64 to 76 atoms): 16 to 310 s each on 16 vCPUs (AMD EPYC).", "r²SCAN+rVV10 single point on a slab, with a search for lower electronic states, 2 runs (64 to 76 atoms): 130 to 183 s each on 16 vCPUs (AMD EPYC, Intel Xeon).", "optB88-vdW single point on a slab, with a search for lower electronic states, 2 runs (64 to 76 atoms): 32 to 43 s each on 16 vCPUs (AMD EPYC).", "RPBE single point on a slab, with a search for lower electronic states, 2 runs (64 to 76 atoms): 24 to 32 s each on 16 vCPUs (AMD EPYC).", "rev-vdW-DF2 force constants of an adsorbate by finite differences in the DFT code, 2 runs (76 atoms): 408 to 410 s each on 16 vCPUs (AMD EPYC)."]}